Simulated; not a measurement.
{"subject": "A step of wet etching: the B–N bond of B(OH)₂–NHB(NH₂)₂, attacked in water by HF with H₃O⁺, with 3 further water molecules", "context": "The cluster is a free molecule that stands for one site of boron nitride, with no lattice to hold it. The etchant is met in acidified HF. Clusters and etchants are crossed systematically, so this needn't be a workable etch, and one step's rate isn't a film's etch rate.", "cluster_smiles": "NB(N)[NH:2][B:1](O)O", "etchant_smiles": "[FH:3].[OH3+]", "numbered_atoms": "1 is the centre, 2 leaves it, and 3 or an atom like it attacks. Protons on N, O, S and halogens are free to move, so the names are of the starting forms.", "total_charge": 1, "method": {"search": "A learned potential (OrbMol-v2), with a correction for the solvent that we fitted to DFT, searched at random for the complexes, intermediates and saddles, with protons passing directly or by way of the other molecules. It kept only paths on which the named etchant breaks the named bond, though a water may bind the centre too, and which leave the cluster's other bonds whole. So an attack by another of the molecules, on another bond or on a capping group may be faster. Most of that search ran on a quicker network that we taught to copy the potential, which then refined the lowest. All structures are closed shells, so no path by way of radicals, or of the solid's own electrons and holes, was searched.", "structures_and_vibrations": "B3LYP-D4 in PySCF, in a C-PCM continuum of water with SMD's radii (but at least 2 Å for metals), then converged the lowest candidates, followed each saddle downhill to both its ends by relaxations in short steps, and gave the vibrations, by differences of its forces. Its basis is def2-SVP on H to F, and def2-TZVP on heavier atoms without the main groups' f functions, with diffuse functions on N, chalcogens and halogens. Every structure, vibration and energy here is from DFT or beyond. ", "energies": "Final energies are single points by PySCF, in the def2-TZVPD basis with density fitting, in SMD's continuum of water at 25 °C, with SMD18's radii for Br and I and at least 2 Å for each metal. Elements past Kr have def2's scalar-relativistic core potentials, and there is no other relativity, no spin–orbit coupling and no counterpoise correction. The second continuum is C-PCM, with 1.2 times the van der Waals radii (1.32 Å for H, and at least 2.4 Å for metals) and no surface tensions. The values in a vacuum are on the same structures. There most ions with two or more negative charges don't bind their last electrons, which only the basis holds in. CCSD(T) is a composite estimate of its basis limit in a vacuum, with ωB97M-V's solvation energy added: Hartree–Fock in quadruple zeta, MP2's correlation extrapolated from triple and quadruple zeta (both by PySCF), and Psi4's DLPNO-CCSD(T) less its local MP2 in triple zeta, with its normal cut-offs, but for a tight one on pairs and looser ones on triples. The bases are jun-cc-pV(n+d)Z for H, B to F and Al to Cl, cc-pwCVnZ for the d block, and aug-cc-pwCVnZ less its highest diffuse shell for the heavier p block, with core potentials from Cu on. The d block's outer cores and the heavier p block's d shells are correlated, and other cores are frozen. On 14 small reactions of ours, the local approximation was 0.014 eV (0.6% of their mean size) from canonical CCSD(T) on average, and at most 0.04 eV (3%), and bound every complex a little too weakly.", "charges_and_bond_orders": "Charges, Wiberg's bond orders (both in intrinsic atomic orbitals) and frontier levels are ωB97M-V's in SMD. Atoms are numbered by their lines in that point's own structure, and angles are in degrees.", "free_energies": "A free energy adds to each method's energy the zero-point and thermal terms of a rigid rotor and harmonic oscillator, with Grimme's free-rotor entropy for soft modes, at 1 mol/L. Each state is the lowest arrangement that was found for it, with no symmetry number or entropy of conformers, so values are for one bond. Changes of conformer and of hydrogen bonds, the moves of protons away from an intermediate's centre or within the reactants' and products' complexes, and a metal's uptake of water are all taken to be fast.", "barriers_and_rates": "The barrier is the largest rise in free energy along the path, from the separate reactants, their complex, or any intermediate that is reached before that rise's top. B3LYP-D4, with estimated thermal terms, judges which minima off the path are so reached. But where such a minimum seemed deep enough to raise the barrier, and its way in lay within about 30 kJ/mol of that top, ωB97M-V at 25 °C settles it for all methods. Every method's barrier is along the path that is lowest by ωB97M-V, which needn't be its own lowest. Rates are Eyring's, with no tunnelling or recrossing. The continuum is that of pure water at 25 °C at every temperature, which is a rough stand-in for a hot or concentrated bath, and its own entropy is counted in the energy. Bringing molecules together costs a gas's entropy here, so a barrier from the separate reactants probably grows too fast with temperature, by roughly 15 kJ/mol in 100 K, and these rates give no reliable activation energy."}, "known_errors": "These calculations missed their check against measurements, in every method. On 31 measured rates of molecules in water, ωB97M-V's barriers are 13 kJ/mol (17%) off on average, which is over a hundredfold in rate. It orders 49 of 53 clearly different pairs of molecules' rates rightly, but its differences are about as far off as the measured ones are large. Against 19 etch rates of Si, Ge and their compounds, each taken as one site's barrier, it's 27 kJ/mol (30%) off, and orders only 16 of 21 clear pairs rightly, so it doesn't predict selectivities. Its 22 activation energies are 30 kJ/mol (51%) too low on average. No molecule tested an oxidation, fluoride's attack on Si, or any bond of Si or Ge but Si–O, and nothing tested HfO₂, ZrO₂, a low-k film or any III–V compound but AlN. In our own tests, three new searches in place of the one, with an earlier and less thorough way of following them up, moved 102 barriers by 4 kJ/mol (6%) on average, 13 of them by over 10, and by at most 26. Converging and vibrating the structures again in a triple-zeta basis on every atom moved 21 smaller cases' barriers by 1.2 kJ/mol (1.4%) on average, and by at most 4. The forces leave out the grid's response. Adding it, on a finer grid, moved 34 structures' free energies by 0.3 kJ/mol on average (0.4% of a typical barrier), and by at most 3.", "separate_reactants": {"about": "The zero of every level is the cluster alone at 1 mol/L, and the etchant together with its waters at 1 mol/L, each in the continuum. That leaves out the coming together of HF and H₃O⁺ from a dilute bath, whose free energy is +21 kJ/mol by ωB97M-V at 1 mol/L, from three waters round each.", "cluster": {"centre": "B5", "centre's_charge": 0.92, "centre's_neighbours": [{"atoms": "B5–N4", "group": "NH(B), which leaves", "length_ang": 1.423, "bond_order": 1.03, "charge": -0.88, "hydrogen_bonds_accepted": 0}, {"atoms": "B5–O6", "group": "OH", "length_ang": 1.383, "bond_order": 0.98, "charge": -0.74, "hydrogen_bonds_accepted": 0, "angle_from_the_leaving_atom": 121}, {"atoms": "B5–O7", "group": "OH", "length_ang": 1.385, "bond_order": 0.99, "charge": -0.75, "hydrogen_bonds_accepted": 0, "angle_from_the_leaving_atom": 123}], "highest_filled_eV": -9.137, "lowest_empty_eV": 0.571}, "etchant_with_its_waters": {"molecules": "HF + H₃O⁺ + 3 H₂O", "highest_filled_eV": -12.274, "imaginary_modes_counted_as_real_per_cm": ["30i"]}}, "mechanism": "associative: the centre takes a new group, and the bond breaks afterwards", "lowest_path_found": [{"point": "the reactants' complex", "molecules": "B₂H₈N₃O₂⁺ + HF + 4 H₂O", "free_energy_at_25_C_kJ_per_mol": {"ωB97M-V": -21.4, "PBE0-D3(BJ)": -21.2, "r²SCAN-D4": -21.2, "LC-ωPBE-D3(BJ)": -16.4, "ωB97M-V in C-PCM": -31.3}, "energy_without_thermal_terms_by_ωB97M-V_kJ_per_mol": -90.7, "centre": "B5", "centre's_charge": 0.91, "centre's_neighbours": [{"atoms": "B5–N4", "group": "NH(B), which leaves", "length_ang": 1.439, "bond_order": 0.98, "charge": -0.86, "hydrogen_bonds_accepted": 0}, {"atoms": "B5–O6", "group": "OH", "length_ang": 1.386, "bond_order": 0.98, "charge": -0.71, "hydrogen_bonds_accepted": 1, "angle_from_the_leaving_atom": 121}, {"atoms": "B5–O7", "group": "OH", "length_ang": 1.363, "bond_order": 1.04, "charge": -0.74, "hydrogen_bonds_accepted": 0, "angle_from_the_leaving_atom": 119}]}, {"point": "saddle 1", "what": "Between the two ends of its descents, B5–F8 forms and H20 moves from F8 to O11.", "unstable_mode_per_cm": "258i", "that_mode_mostly_changes": ["B5–F8"], "free_energy_at_25_C_kJ_per_mol": {"ωB97M-V": 17.4, "PBE0-D3(BJ)": 23.0, "r²SCAN-D4": 15.9, "LC-ωPBE-D3(BJ)": 24.0, "ωB97M-V in C-PCM": 17.2}, "energy_without_thermal_terms_by_ωB97M-V_kJ_per_mol": -64.6, "centre": "B5", "centre's_charge": 0.88, "centre's_neighbours": [{"atoms": "B5–N4", "group": "NH(B), which leaves", "length_ang": 1.471, "bond_order": 0.88, "charge": -0.84, "hydrogen_bonds_accepted": 0}, {"atoms": "B5–O6", "group": "OH", "length_ang": 1.416, "bond_order": 0.91, "charge": -0.73, "hydrogen_bonds_accepted": 1, "angle_from_the_leaving_atom": 113}, {"atoms": "B5–O7", "group": "OH", "length_ang": 1.408, "bond_order": 0.93, "charge": -0.75, "hydrogen_bonds_accepted": 0, "angle_from_the_leaving_atom": 115}, {"atoms": "B5–F8", "group": "F", "length_ang": 1.86, "bond_order": 0.32, "charge": -0.57, "hydrogen_bonds_accepted": 2, "angle_from_the_leaving_atom": 104}], "other_changing_bonds": [{"atoms": "F8–H20", "length_ang": 1.424, "bond_order": 0.2}, {"atoms": "O11–H20", "length_ang": 1.039, "bond_order": 0.63}]}, {"point": "intermediate 1", "what": "an adduct", "molecules": "B₂H₈N₃O₂F + H₃O⁺ + 3 H₂O", "free_energy_at_25_C_kJ_per_mol": {"ωB97M-V": -4.0, "PBE0-D3(BJ)": -4.3, "r²SCAN-D4": -6.5, "LC-ωPBE-D3(BJ)": -2.4, "ωB97M-V in C-PCM": -13.5}, "energy_without_thermal_terms_by_ωB97M-V_kJ_per_mol": -83.6, "centre": "B5", "centre's_charge": 0.92, "centre's_neighbours": [{"atoms": "B5–N4", "group": "NH(B), which leaves", "length_ang": 1.509, "bond_order": 0.81, "charge": -0.86, "hydrogen_bonds_accepted": 0}, {"atoms": "B5–O6", "group": "OH", "length_ang": 1.475, "bond_order": 0.76, "charge": -0.76, "hydrogen_bonds_accepted": 2, "angle_from_the_leaving_atom": 111}, {"atoms": "B5–O7", "group": "OH", "length_ang": 1.499, "bond_order": 0.72, "charge": -0.73, "hydrogen_bonds_accepted": 1, "angle_from_the_leaving_atom": 108}, {"atoms": "B5–F8", "group": "F", "length_ang": 1.449, "bond_order": 0.7, "charge": -0.53, "hydrogen_bonds_accepted": 0, "angle_from_the_leaving_atom": 112}]}, {"point": "saddle 2", "what": "Between the two ends of its descents, H26 moves from O11 to N4.", "unstable_mode_per_cm": "534i", "that_mode_mostly_changes": ["N4–H26", "O11–H26"], "free_energy_at_25_C_kJ_per_mol": {"ωB97M-V": 8.3, "PBE0-D3(BJ)": 5.5, "r²SCAN-D4": 3.3, "LC-ωPBE-D3(BJ)": 7.7, "ωB97M-V in C-PCM": 7.6}, "energy_without_thermal_terms_by_ωB97M-V_kJ_per_mol": -66.0, "centre": "B5", "centre's_charge": 0.92, "centre's_neighbours": [{"atoms": "B5–N4", "group": "NH(B), which leaves", "length_ang": 1.56, "bond_order": 0.7, "charge": -0.84, "hydrogen_bonds_accepted": 1}, {"atoms": "B5–O6", "group": "OH", "length_ang": 1.479, "bond_order": 0.75, "charge": -0.76, "hydrogen_bonds_accepted": 2, "angle_from_the_leaving_atom": 108}, {"atoms": "B5–O7", "group": "OH", "length_ang": 1.447, "bond_order": 0.85, "charge": -0.81, "hydrogen_bonds_accepted": 0, "angle_from_the_leaving_atom": 107}, {"atoms": "B5–F8", "group": "F", "length_ang": 1.453, "bond_order": 0.69, "charge": -0.53, "hydrogen_bonds_accepted": 0, "angle_from_the_leaving_atom": 110}], "other_changing_bonds": [{"atoms": "N4–H26", "length_ang": 1.413, "bond_order": 0.29}, {"atoms": "O11–H26", "length_ang": 1.136, "bond_order": 0.51}]}, {"point": "intermediate 2", "what": "an adduct", "molecules": "B₂H₉N₃O₂F⁺ + 4 H₂O", "free_energy_at_25_C_kJ_per_mol": {"ωB97M-V": -26.5, "PBE0-D3(BJ)": -22.8, "r²SCAN-D4": -21.4, "LC-ωPBE-D3(BJ)": -24.5, "ωB97M-V in C-PCM": -31.7}, "energy_without_thermal_terms_by_ωB97M-V_kJ_per_mol": -107.7, "centre": "B5", "centre's_charge": 0.95, "centre's_neighbours": [{"atoms": "B5–N4", "group": "NH₂(B), which leaves", "length_ang": 1.643, "bond_order": 0.56, "charge": -0.75, "hydrogen_bonds_accepted": 0}, {"atoms": "B5–O6", "group": "OH", "length_ang": 1.449, "bond_order": 0.8, "charge": -0.75, "hydrogen_bonds_accepted": 2, "angle_from_the_leaving_atom": 106}, {"atoms": "B5–O7", "group": "OH", "length_ang": 1.427, "bond_order": 0.88, "charge": -0.79, "hydrogen_bonds_accepted": 0, "angle_from_the_leaving_atom": 111}, {"atoms": "B5–F8", "group": "F", "length_ang": 1.428, "bond_order": 0.71, "charge": -0.52, "hydrogen_bonds_accepted": 0, "angle_from_the_leaving_atom": 103}]}, {"point": "saddle 3", "what": "Between the two ends of its descents, B5–N4 breaks.", "unstable_mode_per_cm": "286i", "that_mode_mostly_changes": ["N4–B5"], "free_energy_at_25_C_kJ_per_mol": {"ωB97M-V": -25.8, "PBE0-D3(BJ)": -18.6, "r²SCAN-D4": -21.6, "LC-ωPBE-D3(BJ)": -17.8, "ωB97M-V in C-PCM": -32.5}, "energy_without_thermal_terms_by_ωB97M-V_kJ_per_mol": -101.6, "centre": "B5", "centre's_charge": 0.99, "centre's_neighbours": [{"atoms": "B5–N4", "group": "NH₂(B), which leaves", "length_ang": 2.067, "bond_order": 0.26, "charge": -0.78, "hydrogen_bonds_accepted": 0}, {"atoms": "B5–O6", "group": "OH", "length_ang": 1.397, "bond_order": 0.91, "charge": -0.75, "hydrogen_bonds_accepted": 1, "angle_from_the_leaving_atom": 103}, {"atoms": "B5–O7", "group": "OH", "length_ang": 1.376, "bond_order": 0.99, "charge": -0.78, "hydrogen_bonds_accepted": 0, "angle_from_the_leaving_atom": 103}, {"atoms": "B5–F8", "group": "F", "length_ang": 1.389, "bond_order": 0.77, "charge": -0.48, "hydrogen_bonds_accepted": 0, "angle_from_the_leaving_atom": 95}]}, {"point": "the products' complex", "molecules": "BH₇N₃⁺ + BH₂O₂F + 4 H₂O", "free_energy_at_25_C_kJ_per_mol": {"ωB97M-V": -48.8, "PBE0-D3(BJ)": -47.7, "r²SCAN-D4": -46.8, "LC-ωPBE-D3(BJ)": -42.6, "ωB97M-V in C-PCM": -56.3}, "energy_without_thermal_terms_by_ωB97M-V_kJ_per_mol": -120.1, "centre": "B5", "centre's_charge": 1.05, "centre's_neighbours": [{"atoms": "B5–N4", "group": "NH₃(B), which leaves", "length_ang": 4.568, "bond_order": 0, "charge": -0.67, "hydrogen_bonds_accepted": 0}, {"atoms": "B5–O6", "group": "OH", "length_ang": 1.349, "bond_order": 1.06, "charge": -0.76, "hydrogen_bonds_accepted": 0}, {"atoms": "B5–O7", "group": "OH", "length_ang": 1.357, "bond_order": 1.02, "charge": -0.75, "hydrogen_bonds_accepted": 1}, {"atoms": "B5–F8", "group": "F", "length_ang": 1.361, "bond_order": 0.82, "charge": -0.46, "hydrogen_bonds_accepted": 0}]}], "barrier": {"at_25_C_kJ_per_mol": {"ωB97M-V": 38.8, "PBE0-D3(BJ)": 44.2, "r²SCAN-D4": 37.2, "LC-ωPBE-D3(BJ)": 40.4, "ωB97M-V in C-PCM": 48.5}, "range_over_the_methods_kJ_per_mol": 11.3, "that_range_as_percent_of_ωB97M-V's_barrier": 29, "by_ωB97M-V_it_runs": "from the reactants' complex to saddle 1", "its_parts_by_ωB97M-V_kJ_per_mol": {"energy_in_a_vacuum": 33.0, "the_continuum": -6.9, "zero_point_energy": 5.1, "thermal_enthalpy": -4.5, "minus_T_times_entropy": 12.2}, "the_same_rise_by_the_structures'_B3LYP-D4_kJ_per_mol": 47.6}, "rates": [{"celsius": 25, "barrier_by_ωB97M-V_kJ_per_mol": 38.8, "log10_of_the_rate_per_second_with_1_mol_per_L_of_etchant_with_its_parts_together": {"ωB97M-V": 6.0, "PBE0-D3(BJ)": 5.0, "r²SCAN-D4": 6.3, "LC-ωPBE-D3(BJ)": 5.7, "ωB97M-V in C-PCM": 4.3}}, {"celsius": 80, "barrier_by_ωB97M-V_kJ_per_mol": 40.3, "log10_of_the_rate_per_second_with_1_mol_per_L_of_etchant_with_its_parts_together": {"ωB97M-V": 6.9, "PBE0-D3(BJ)": 6.1, "r²SCAN-D4": 7.1, "LC-ωPBE-D3(BJ)": 6.7, "ωB97M-V in C-PCM": 5.5}}], "another_path": {"mechanism": "associative: the centre takes a new group, and the bond breaks afterwards", "points": ["the reactants' complex", {"point": "saddle 4", "what": "Between the two ends of its descents, B5–F8 forms and H20 moves from F8 to O11.", "unstable_mode_per_cm": "307i", "that_mode_mostly_changes": ["F8–H20", "O11–H20", "B5–F8"], "free_energy_at_25_C_kJ_per_mol": {"ωB97M-V": 30.5, "PBE0-D3(BJ)": 34.6, "r²SCAN-D4": 29.5, "LC-ωPBE-D3(BJ)": 36.4, "ωB97M-V in C-PCM": 35.2}, "energy_without_thermal_terms_by_ωB97M-V_kJ_per_mol": -42.2, "centre": "B5", "centre's_charge": 0.92, "centre's_neighbours": [{"atoms": "B5–N4", "group": "NH₂(B), which leaves", "length_ang": 1.551, "bond_order": 0.69, "charge": -0.73, "hydrogen_bonds_accepted": 0}, {"atoms": "B5–O6", "group": "OH", "length_ang": 1.357, "bond_order": 1.05, "charge": -0.73, "hydrogen_bonds_accepted": 0, "angle_from_the_leaving_atom": 120}, {"atoms": "B5–O7", "group": "OH", "length_ang": 1.369, "bond_order": 1.03, "charge": -0.72, "hydrogen_bonds_accepted": 0, "angle_from_the_leaving_atom": 117}, {"atoms": "B5–F8", "group": "F", "length_ang": 2.078, "bond_order": 0.21, "charge": -0.57, "hydrogen_bonds_accepted": 1, "angle_from_the_leaving_atom": 92}], "other_changing_bonds": [{"atoms": "F8–H20", "length_ang": 1.159, "bond_order": 0.39}, {"atoms": "O11–H20", "length_ang": 1.195, "bond_order": 0.43}]}, "intermediate 2", "saddle 3", "the products' complex"], "barrier_at_25_C_kJ_per_mol": {"ωB97M-V": 51.9, "PBE0-D3(BJ)": 55.8, "r²SCAN-D4": 50.8, "LC-ωPBE-D3(BJ)": 52.8, "ωB97M-V in C-PCM": 66.5}}, "net_reaction": {"about": "That bond's reaction with the neutral reagent, between separate molecules in the continuum with no explicit water, each at 1 mol/L but for water, which is pure. Against eight measured equilibria, ωB97M-V's net reactions are 28 kJ/mol (109%) too favourable for the four in which HF replaces a borate's OH, and 6 (47%) off on average for the rest. Against the NBS tables (Wagman et al., J. Phys. Chem. Ref. Data 11, Suppl. 2, 1982), ωB97M-V in SMD hydrates a lone HF 14 kJ/mol (43%) too weakly, and a water 4 kJ/mol (16%) too strongly, which by itself makes the side with HF too high.", "smiles": "F + NB(N)NB(O)O >> NB(N)N + OB(O)F", "free_energy_at_25_C_kJ_per_mol": {"ωB97M-V": -50.8, "PBE0-D3(BJ)": -48.5, "r²SCAN-D4": -54.0, "LC-ωPBE-D3(BJ)": -49.8, "CCSD(T)": -47.4, "ωB97M-V in C-PCM": -51.4}, "energy_without_thermal_terms_by_ωB97M-V_kJ_per_mol": -34.1}, "other_saddles_or_held_points": {"about": "These are the structures' own B3LYP-D4 energies, with no thermal terms, above the reactants' complex. None is on the paths above.", "list": [{"between": ["intermediate 1", "an adduct"], "is_a_saddle": true, "energy_kJ_per_mol": 13.5, "changing_bonds_ang": ["O–H 1.26", "O–H 1.17"]}, {"between": ["the reactants' complex", "an adduct"], "is_a_saddle": true, "energy_kJ_per_mol": 58.7, "changing_bonds_ang": ["B–F 1.81", "F–H 1.26", "O–H 1.11", "O–H 1.06", "O–H 1.45"]}]}, "starts_in_the_search": 8981, "series": ["B–NHB(NH₂)₂, with NH₂ or OH on the centre, in which what changes is the number of OH groups on the centre", "B(OH)₂–NHB(NH₂)₂ with each etchant"], "structures_ang": {"the separate cluster": ["N 1.268 0.641 -1.154", "B 0.396 0.937 -0.065", "N 0.365 2.250 0.501", "N -0.483 -0.084 0.497", "B -0.671 -1.453 0.158", "O 0.046 -2.025 -0.876", "O -1.564 -2.276 0.825", "H 1.319 -0.276 -1.581", "H 1.886 1.332 -1.564", "H -0.236 2.506 1.276", "H 0.952 3.008 0.172", "H -1.058 0.241 1.272", "H -0.172 -2.960 -1.002", "H -2.047 -1.840 1.542"], "the reactants' complex": ["N 1.110 3.472 -2.216", "B 0.635 2.208 -1.862", "N -0.871 1.956 -2.030", "N 1.431 1.154 -1.333", "B 1.054 -0.179 -0.942", "O 1.939 -1.005 -0.268", "O -0.189 -0.642 -1.257", "F -2.097 1.615 0.434", "O -2.105 -0.424 1.649", "O -1.237 -2.635 0.260", "O -0.015 -0.631 3.328", "O 1.027 -2.650 1.763", "H 2.087 3.734 -2.127", "H 0.518 4.211 -2.583", "H -1.338 1.845 -1.101", "H -1.350 2.710 -2.535", "H 2.408 1.398 -1.177", "H 2.793 -0.596 -0.061", "H -1.050 1.073 -2.527", "H -2.080 0.688 0.959", "H -0.480 -1.468 -0.804", "H -1.367 -0.440 2.321", "H -1.932 -1.217 1.084", "H -0.487 -2.901 0.843", "H -1.692 -3.448 -0.008", "H 0.422 -1.403 2.896", "H -0.251 -0.936 4.218", "H 1.477 -2.136 1.053", "H 1.643 -3.352 2.024"], "saddle 1": ["N -1.140 -1.619 1.956", "B -1.325 -0.638 0.964", "N -1.939 0.699 1.419", "N -0.920 -0.738 -0.377", "B -0.932 0.264 -1.454", "O -0.502 -0.255 -2.699", "O -1.970 1.214 -1.388", "F 0.508 1.377 -1.066", "O 0.547 2.052 1.519", "O 1.853 -0.364 1.923", "O 2.393 -0.131 -0.598", "O 1.650 -1.930 -2.282", "H -0.807 -2.553 1.733", "H -1.515 -1.536 2.896", "H -2.576 0.618 2.219", "H -2.430 1.157 0.638", "H -0.438 -1.601 -0.617", "H -0.532 0.391 -3.419", "H -1.160 1.343 1.682", "H 1.641 0.547 -0.828", "H -1.901 1.907 -2.059", "H 0.570 1.981 0.534", "H 0.810 2.958 1.738", "H 1.454 0.538 1.956", "H 1.097 -0.958 2.085", "H 2.197 -0.933 -1.202", "H 2.226 -0.368 0.382", "H 2.250 -2.036 -3.037", "H 0.892 -1.386 -2.613"], "intermediate 1": ["N -0.566 -2.013 -0.103", "B -1.666 -0.953 -0.307", "N -2.855 -1.159 0.422", "N -1.383 0.125 -1.155", "B -0.238 0.440 -2.087", "O 0.898 -0.475 -1.865", "O 0.138 1.875 -1.871", "F -0.623 0.333 -3.480", "O 2.437 0.044 0.276", "O 1.072 2.261 0.394", "O 0.760 -0.957 2.202", "O -0.594 1.433 2.191", "H -0.916 -2.976 -0.125", "H -0.105 -1.858 0.819", "H -3.001 -1.948 1.044", "H -3.643 -0.521 0.377", "H -2.124 0.824 -1.204", "H 1.410 -0.598 -2.677", "H 0.780 2.180 -2.530", "H 0.634 2.143 -0.579", "H 3.388 -0.025 0.102", "H 0.164 -1.889 -0.825", "H 1.964 -0.212 -0.565", "H 1.739 1.504 0.435", "H 0.371 2.024 1.099", "H 1.136 -1.387 2.985", "H 1.525 -0.671 1.648", "H -0.171 0.552 2.346", "H -0.531 1.905 3.035"], "saddle 2": ["N 1.772 -0.196 -0.416", "B 0.702 -0.585 -1.440", "N 0.935 -0.283 -2.776", "N -0.504 -1.185 -0.913", "B -0.479 -2.268 0.210", "O 0.303 -1.735 1.346", "O -1.852 -2.594 0.527", "F 0.210 -3.453 -0.272", "O 1.101 2.266 0.826", "O -0.826 2.847 -1.016", "O -1.895 0.716 0.060", "O -0.527 0.624 2.310", "H 1.610 0.773 -0.047", "H 2.726 -0.228 -0.789", "H 0.269 -0.507 -3.510", "H 1.774 0.184 -3.108", "H -0.872 0.604 3.215", "H 0.580 1.816 1.533", "H -1.901 -3.299 1.188", "H 1.760 2.816 1.275", "H -1.541 0.772 0.998", "H -0.209 -0.297 2.095", "H 0.510 -2.430 1.987", "H -0.070 2.844 -0.381", "H -1.582 1.565 -0.395", "H -1.279 -0.126 -0.388", "H -1.296 3.681 -0.861", "H 1.695 -0.818 0.409", "H -1.114 -1.505 -1.669"], "intermediate 2": ["N 1.375 0.216 -0.958", "B 0.391 -0.557 -1.811", "N 0.639 -0.803 -3.139", "N -0.822 -1.030 -1.092", "B -0.536 -2.197 0.028", "O 0.374 -1.603 0.988", "O 0.032 -3.358 -0.578", "F -1.825 -2.443 0.591", "O 0.977 2.490 2.424", "O 0.362 2.675 -0.203", "O -1.987 1.195 0.279", "O -0.683 0.312 2.589", "H 1.017 1.188 -0.731", "H 2.302 0.317 -1.387", "H 1.484 -0.495 -3.615", "H -0.011 -1.311 -3.734", "H -1.043 -0.057 3.409", "H 0.386 1.717 2.599", "H -0.605 -3.845 -1.119", "H 0.651 3.195 3.003", "H -1.699 0.922 1.178", "H -0.287 -0.450 2.092", "H 0.893 -2.278 1.448", "H 0.624 3.503 -0.633", "H -1.306 1.848 0.013", "H -1.290 -0.231 -0.596", "H 0.630 2.752 0.752", "H 1.473 -0.271 -0.048", "H -1.516 -1.401 -1.750"], "saddle 3": ["N 1.216 1.120 -1.581", "B 0.476 1.453 -0.458", "N 1.147 1.354 0.912", "N -0.918 1.838 -0.485", "B -2.106 0.148 -0.421", "O -1.437 -0.663 0.498", "O -2.178 -0.226 -1.743", "F -3.235 0.809 0.045", "O -0.912 0.664 2.851", "O -0.190 -1.874 -2.703", "O 2.829 -0.890 0.781", "O 0.651 -2.286 -0.108", "H 2.171 0.776 -1.540", "H 0.836 1.174 -2.521", "H 0.463 1.193 1.678", "H 1.650 2.224 1.135", "H -1.239 2.403 0.303", "H -0.119 -1.728 0.176", "H -1.456 -0.822 -2.058", "H -1.379 -0.276 1.400", "H -0.682 0.173 3.656", "H -1.549 1.339 3.136", "H -1.241 2.259 -1.356", "H 0.201 -2.154 -1.841", "H -0.562 -2.682 -3.086", "H 3.131 -1.238 1.634", "H 1.847 0.572 0.940", "H 2.098 -1.493 0.496", "H 0.487 -3.167 0.261"], "the products' complex": ["N 1.680 0.374 0.511", "B 0.996 1.198 1.445", "N 1.527 1.661 2.652", "N -0.444 1.573 1.097", "B -0.202 -0.526 -2.954", "O 0.198 -1.766 -2.605", "O -1.059 0.300 -2.301", "F 0.317 -0.033 -4.110", "O -0.395 2.879 -1.418", "O -2.012 -0.571 0.040", "O 1.337 -2.367 1.461", "O -0.646 -2.857 -0.285", "H 1.317 0.249 -0.431", "H 1.447 -1.418 1.213", "H 2.481 1.469 2.942", "H 0.999 2.221 3.314", "H -0.955 -3.775 -0.291", "H -0.648 2.052 -1.885", "H -1.451 -0.050 -1.454", "H -1.104 3.508 -1.616", "H 1.037 -2.350 2.383", "H -1.659 -1.496 0.025", "H -0.154 -2.142 -1.757", "H -2.973 -0.640 0.148", "H 0.081 -2.800 0.393", "H -0.461 2.177 0.238", "H -1.025 0.742 0.850", "H 2.694 0.305 0.546", "H -0.924 2.080 1.848"], "saddle 4": ["N 1.859 1.245 -0.003", "B 1.777 0.059 0.772", "N 2.523 -0.204 1.924", "N 0.722 -0.985 0.355", "B 0.805 -1.488 -1.110", "O 0.451 -0.671 -2.135", "O 1.701 -2.487 -1.382", "F -0.944 -2.589 -0.891", "O -0.775 2.411 0.490", "O -1.577 1.110 -1.778", "O -2.684 -1.030 -0.614", "O -1.792 0.128 1.589", "H 2.615 1.903 0.175", "H 1.570 1.249 -0.978", "H 3.239 0.430 2.267", "H 2.392 -1.029 2.501", "H -0.207 -0.574 0.560", "H -0.246 0.009 -1.973", "H 2.001 -3.003 -0.620", "H -1.825 -1.846 -0.770", "H 0.185 2.192 0.446", "H 0.778 -1.795 0.983", "H -0.834 3.351 0.721", "H -1.368 1.724 -1.032", "H -1.865 1.658 -2.523", "H -2.427 -0.255 -1.184", "H -2.531 -0.673 0.306", "H -1.531 1.054 1.372", "H -2.011 0.107 2.532"]}, "run_times": ["search by a learned potential (OrbMol-v2) plus a model of solvation (29 atoms): 797 s on 32 vCPUs (AMD EPYC).", "convergence of saddles, with the descents to their ends, by B3LYP-D4 in C-PCM water, in PySCF, 6 runs (29 atoms): 479 to 798 s each on 8 vCPUs (AMD EPYC).", "relaxation of the lowest candidates by B3LYP-D4 in C-PCM water, in PySCF, 5 runs (29 atoms): 364 to 407 s each on 8 vCPUs (AMD EPYC, Intel Xeon).", "vibrations by B3LYP-D4 in C-PCM water, in PySCF, 8 runs (29 atoms): 714 to 1,248 s each on 16 vCPUs (AMD EPYC, Intel Xeon).", "def2-TZVPD single points in PySCF, in four functionals in SMD water, and in ωB97M-V also in C-PCM and a vacuum, 14 runs (2 to 29 atoms): 11 to 1,139 s each on 4 vCPUs (AMD EPYC, Intel Xeon).", "search by a learned potential (OrbMol-v2) plus a model of solvation, 2 runs (14 to 15 atoms): 186 to 392 s each on 16 vCPUs (AMD EPYC).", "relaxation of the lowest candidates by B3LYP-D4 in C-PCM water, in PySCF, 5 runs (2 to 15 atoms): 12 to 165 s each on 4 vCPUs (AMD EPYC, Intel Xeon).", "vibrations by B3LYP-D4 in C-PCM water, in PySCF, 5 runs (2 to 15 atoms): 7 to 311 s each on 4 vCPUs (AMD EPYC, Intel Xeon).", "search by a learned potential (OrbMol-v2) plus a model of solvation, 3 runs (2 to 10 atoms): 11 to 273 s each on 4 vCPUs (AMD EPYC)."]}